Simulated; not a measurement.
{"formula": "BeGeP2", "space_group": "I-42d", "property": "elastic stiffness", "method": {"name": "r²SCAN, from the stresses under strains of about 1% with the atoms relaxed, at 0 K", "program": "dft", "known_error": "In our tests of r²SCAN on semiconductors and insulators without moments, the bulk modulus was typically 6% from the measured one (167 crystals), and the shear modulus 4%, mostly too high (57)."}, "notes": ["The constants are the independent ones, in Voigt's notation, with x along a and y in the plane of a and b.", "The first three moduli are a polycrystal's, as Hill's means of Reuss's and Voigt's bounds, and they give the sound speeds and the Debye temperature. The hydrostatic bulk modulus is a single crystal's, in the limit of zero pressure. The minimum conductivity is Cahill's estimate of what vibrations alone would carry in the same solid fully disordered, at high temperature, and isn't the crystal's.", "An elastically stable crystal can still have unstable vibrations.", "The remaining notes are on the crystal's structure and ground state.", "The gap in r²SCAN is typically 20 to 30% too narrow, by our tests."], "structure": {"cell": {"a": 5.185, "c": 10.398}, "sites": [["Be", "4a", 0, 0, 0], ["Ge", "4b", 0, 0, 0.5], ["P", "8d", 0.2245, 0.25, 0.125]], "relaxed_in": "r²SCAN", "starting_structure": "a calculated one from the Materials Project"}, "values": {"bulk_modulus_GPa": 91.1, "shear_modulus_GPa": 70.9, "young_modulus_GPa": 169, "poisson_ratio": 0.19, "elastically_stable": true, "elastic_constants_GPa": {"C11": 162, "C12": 55.5, "C13": 54.9, "C33": 166, "C44": 85.1, "C66": 85.3}, "density_g_per_cm3": 3.41, "hydrostatic_bulk_modulus_GPa": 91.1, "bulk_modulus_bounds_GPa": [91.1, 91.1], "shear_modulus_bounds_GPa": [69.1, 72.7], "universal_anisotropy_index": 0.26, "bulk_over_shear_modulus": 1.28, "young_moduli_along_x_y_z_GPa": [134, 134, 138], "linear_compressibilities_along_x_y_z_per_TPa": [3.7, 3.7, 3.58], "longitudinal_sound_speed_km_per_s": 7.38, "transverse_sound_speed_km_per_s": 4.56, "mean_sound_speed_km_per_s": 5.03, "debye_temperature_K": 577, "minimum_lattice_thermal_conductivity_W_per_m_K": 1.4}, "ground_state": {"method": "r²SCAN", "program": "dft", "energy_above_hull_meV_per_atom": 0, "magnetic_order": "none"}, "run_times": {"this_property": ["r²SCAN relaxation in a fixed cell for the elastic constants, 2 runs (8 atoms, 147 k-points, 4 steps): 13 to 15 s each on 16 vCPUs.", "r²SCAN relaxation in a fixed cell for the elastic constants, 2 runs (8 atoms, 147 k-points, 4 steps): 13 to 14 s each on 4 vCPUs (AMD EPYC).", "Together these used 9.3 vCPU-minutes."]}}